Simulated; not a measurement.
{"formula": "MnPdSb", "space_group": "F-43m", "property": "optical response and colour of a metal", "method": {"name": "r²SCAN", "program": "dft", "known_error": "In our tests on 21 metals, its reflectance near 633 nm missed the measured one by 4 percentage points in the median, but by 19 to 28 in copper, TiN and AuAl₂, and in an earlier test by 38 in VN."}, "notes": ["The spectrum is that of independent particles, without local fields or spin–orbit coupling. The free electrons' damping isn't calculated, but taken as 0.1 eV. The transitions between bands are smeared by 0.1 eV, and their lifetimes, which would smooth peaks and dips, are left out.", "A reflectance is a flat surface's at normal incidence, and the colour is that of its mirror reflection in daylight. They and ε are means over polarisations. The film is free-standing and has that mean ε, and the sunlight is AM1.5G. The sphere is far smaller than the wavelength, and a value for a range is a mean over photon energy. The dip is the lowest clear local minimum from 390 to 750 nm, and its place is only rough.", "These are the figures of the magnetic order that is given, and can change much with that order. The plasma energy and colour can be far off if the moments are false.", "The lowest plasmon is taken as the first energy at which ε₁ rises through zero with an ε₂ under 2, or under 5 if that zero is sharp. The strongest peak of energy loss can lie far higher. Over 8 eV ε₁ often grazes zero, so the plasmon can be many eV wide, and another zero could have counted. Its energy hasn't been tested against measurement.", "The remaining notes are on the crystal's structure and ground state.", "r²SCAN can give a metal moments that are too large, or that the real one lacks, and can choose the wrong order.", "r²SCAN's large moments on Mn made several metals' volumes over 5% too large in our tests."], "caution": "The crystal's structure or ground state is in some doubt; see the notes after the results.", "values": {"unscreened_plasma_energy_of_free_electrons_eV": 5.58, "lowest_plasmon_eV": 14.4, "interband_onset_eV": null, "reflectance_percent": {"450 nm": 39, "550 nm": 32, "633 nm": 27, "650 nm": 25}, "permittivity_at_633_nm": {"ε1": 4.6, "ε2": 5.9}, "dip_in_reflectance": {"wavelength_nm": 690, "reflectance_percent": 24}, "interband_ε2": {"0.5 eV": 19, "0.75 eV": 21, "1 eV": 7.2, "1.25 eV": 3.5, "1.5 eV": 3.1, "2 eV": 5.8, "3 eV": 13, "5 eV": 9.4}, "colour_CIELAB": {"L*": 63, "a*": -1, "b*": -9, "C*": 9}, "sunlight_absorbed_by_an_opaque_piece_percent": 48, "daylight_through_a_10_nm_film_percent": 47, "absorption_of_a_small_sphere_in_water_um2_per_um3": {"400 to 700 nm": 13, "700 to 1350 nm": 16}, "mean_interband_ε2_from_800_to_2500_nm": 10}, "structure": {"cell": {"a": 6.206}, "sites": [["Mn", "4a", 0, 0, 0], ["Pd", "4c", 0.25, 0.25, 0.25], ["Sb", "4b", 0.5, 0.5, 0.5]], "relaxed_in": "r²SCAN", "starting_structure": "a calculated one from the Alexandria database"}, "ground_state": {"method": "r²SCAN", "program": "dft", "energy_above_hull_meV_per_atom": 0, "magnetic_order": "ferromagnetic"}, "notes_on_the_results": {"notes": ["The mean ε₁ first rises through zero at 1.66 eV, but with an ε₂ of 4.3 that is too damped to count as a plasmon. With such a loss a zero counts only if its width is under a fifth of its energy, and this one's width is 0.42 eV. The lowest zero that is sharp, or has little loss, is the plasmon at 14.40 eV.", "Up to 8 eV, the mean ε₂ of the transitions between bands has local peaks of 23 at 0.6 eV, 15 at 3.6 eV and 9.5 at 5.2 eV. It is already over 1 at 0.3 eV, the lowest energy that is looked at, so no onset is given. A clear window, in which it stays under 1 just above the plasmon, is looked for only where the plasmon lies under 5 eV.", "Between 0.5 and 5 eV, a small sphere of it in water absorbs with its most prominent peak at 1.51 eV, where its cross-section for each volume is 40 μm² per μm³ and ε is −3.5 + 4.0i. The sphere's plasmon needs ε₁ near −3.5 and a small ε₂.", "The remaining notes are on the crystal's structure and ground state.", "Learned potentials relaxed some other structures of this formula and put them higher, and DFT didn't calculate them, so one may still be lower."]}, "run_times": {"this_property": ["r²SCAN single point with independent-particle optics (3 atoms, 15×15×15 k-mesh, 55 bands, k·p interpolation between the k-points, spin-polarised): 68 s on 4 vCPUs (AMD EPYC)."]}}